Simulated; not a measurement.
{"formula": "Mg6CoMnO8", "space_group": "P4/mmm", "property": "lattice thermal conductivity", "of": {"temperature_K": 300}, "method": {"name": "the phonons' Boltzmann equation with three-phonon, four-phonon and isotope scattering but none by spins, and wave-like tunnelling between branches, on forces from r²SCAN+U", "program": "The DFT code, phono3py 4.13 and FourPhonon 1.3, with our own scripts for the force constants", "known_error": "In our test of r²SCAN near 300 K on 44 crystals that are bonded in three dimensions, it lay typically 13% above single crystals' measured values and 50% above polycrystals', and one in ten was off by a factor of 2. None of those was a metal or a magnet, or held hydrogen."}, "notes": ["The conductivity is a mean over directions, for the perfect lattice as it is at 0 K, whether or not that survives to this temperature.", "The force constants were fitted to the forces in 34 randomly displaced supercells, with Born charges found by perturbation theory with PBEsol+U, on the crystal as relaxed in that, with a U of 3.32 eV on Co and 3.9 eV on Mn.", "The strongest bonds set the cubic forces' share, which says little of a loosely held atom.", "The carriers' medians are weighted by the heat that each mode carries, and that of the free path needn't be the product of the other two. These medians follow whichever modes still carry the heat, so more scattering can raise them.", "Branches are counted from the lowest at each wavevector.", "The phonons' mesh has 405 wavevectors, and a listed mode's share of the heat is that of all its equivalent wavevectors together. The modes nearest Γ also stand for the longer waves that the mesh misses, so their shares, and those of the lowest frequencies, depend on the mesh.", "Tunnelling between branches is in the conductivity, and is left out of the shares of the heat and of the medians.", "This cell is nearly made up of copies of a smaller one, whose branches it folds together, so tunnelling's share isn't settled. In our test, on structures that a learned potential relaxed and with its forces, practically pure MgO, Si and AlN in cells of 16 to 64 atoms got 11 to 25% less conductivity than in their own cells, and up to 22% of it counted as tunnelling, against under 1%.", "The crystal is taken as perfectly ordered, and any mixing of its elements on one kind of site, as in a solid solution, would usually lower the conductivity, and greatly if their masses differ widely.", "An element's sites are numbered in the order in which the structure lists them.", "The heat capacity and the diffusivity too are the vibrations' alone.", "Wavevectors q are in the reciprocal axes of the conventional cell.", "The remaining notes are on the crystal's structure and ground state.", "In our tests on oxides, the gap in r²SCAN with a U missed measured ones by 0.5 eV on average, and was about as often too wide as too narrow.", "r²SCAN+U can choose the wrong magnetic order, or give one to a crystal that really has none."], "caution": "The crystal's structure or ground state is in some doubt; see the notes after the results.", "structure": {"cell": {"a": 4.25, "c": 8.493}, "sites": [["Mg", "1a", 0, 0, 0], ["Mg", "1b", 0, 0, 0.5], ["Mg", "4i", 0, 0.5, 0.2472], ["Co", "1c", 0.5, 0.5, 0], ["Mn", "1d", 0.5, 0.5, 0.5], ["O", "2e", 0, 0.5, 0.5], ["O", "2f", 0, 0.5, 0], ["O", "2g", 0, 0, 0.2499], ["O", "2h", 0.5, 0.5, 0.2449]], "relaxed_in": "r²SCAN+U (U = 2.3 eV on Co and 1.7 eV on Mn)", "starting_structure": "a calculated one from the Materials Project"}, "values": {"conductivity_W_per_m_K": 26, "conductivity_by_axis_W_per_m_K": {"a": 26, "b": 26, "c": 26}, "isotopically_pure_conductivity_W_per_m_K": 27, "conductivity_in_100_nm_grains_W_per_m_K": 12, "conductivity_by_axis_within_one_100_nm_grain_W_per_m_K": {"a": 12, "b": 12, "c": 12}, "frequency_below_which_heat_is_carried_in_100_nm_grains_cm-1": {"50%": 160, "90%": 361}, "percent_of_heat_by_the_lowest_three_branches_in_100_nm_grains": 49, "lattice_thermal_diffusivity_mm2_per_s": 7.7, "isochoric_heat_capacity_MJ_per_m3_K": 3.33, "heat_carriers": {"median_free_path_nm": 130, "median_speed_km_per_s": 5.2, "median_lifetime_ps": 26, "percent_of_heat_capacity_that_carries_half_the_heat": 0.4}, "frequency_below_which_heat_is_carried_cm-1": {"50%": 96, "90%": 305}, "percent_of_heat_by_frequency_cm-1": {"0 to 50": 28, "50 to 100": 25, "100 to 150": 20, "150 to 200": 8, "200 to 250": 4, "250 to 300": 5, "300 to 350": 5, "350 to 400": 3, "over 400": 3}, "percent_of_heat_by_branch": {"1": 21, "2": 42, "3": 11, "4": 4, "5": 3, "6": 1, "7 to 48": 18}, "modes_that_carry_the_most_heat": [{"branch": 1, "at": "q = (1/9, 0, 0)", "equivalent_wavevectors": 4, "frequency_cm-1": 49, "speed_km_per_s": 5.4, "lifetime_ps": 150, "percent_of_heat": 9.1}, {"branch": 2, "at": "q = (1/9, 0, 0)", "equivalent_wavevectors": 4, "frequency_cm-1": 49, "speed_km_per_s": 5.4, "lifetime_ps": 150, "percent_of_heat": 9.1}, {"branch": 2, "at": "q = (1/9, 0, 1/5)", "equivalent_wavevectors": 8, "frequency_cm-1": 65, "speed_km_per_s": 5.4, "lifetime_ps": 92, "percent_of_heat": 8.9}, {"branch": 2, "at": "q = (0, 0, 1/5)", "equivalent_wavevectors": 2, "frequency_cm-1": 43, "speed_km_per_s": 5.3, "lifetime_ps": 190, "percent_of_heat": 4.8}, {"branch": 1, "at": "q = (0, 0, 1/5)", "equivalent_wavevectors": 2, "frequency_cm-1": 43, "speed_km_per_s": 5.3, "lifetime_ps": 190, "percent_of_heat": 4.8}, {"branch": 2, "at": "q = (1/9, 1/9, 0)", "equivalent_wavevectors": 4, "frequency_cm-1": 69, "speed_km_per_s": 5.4, "lifetime_ps": 68, "percent_of_heat": 3.4}, {"branch": 3, "at": "q = (1/9, 0, 1/5)", "equivalent_wavevectors": 8, "frequency_cm-1": 102, "speed_km_per_s": 8.3, "lifetime_ps": 11, "percent_of_heat": 2.6}, {"branch": 2, "at": "q = (1/9, 0, 2/5)", "equivalent_wavevectors": 8, "frequency_cm-1": 96, "speed_km_per_s": 5.0, "lifetime_ps": 38, "percent_of_heat": 2.5}], "heat_capacity_weighted_anharmonic_linewidth_percent_of_frequency": 1.1, "cubic_forces_at_classical_thermal_displacements_percent_of_harmonic": 14, "four_phonon_percent_of_heat_carrying_phonons_scattering": 6, "tunnelling_percent_of_conductivity": null}, "ground_state": {"method": "r²SCAN+U", "program": "dft", "energy_above_hull_meV_per_atom": 16, "magnetic_order": "antiferromagnetic"}, "notes_on_the_results": {"notes": ["The forces are those of the antiferromagnetic state that was calculated, at 0 K. Its spins or orbitals then have less symmetry than the crystal, so the fit averages the force constants over their domains, and misses the harmonic forces by 2.1%. Heat that the spins carry is left out, and so is their scattering of phonons. That scattering would lower the lattice's part, above all where the spins are disordered. In our test at 300 K, MnF₂, MnO and MnTe, and NiO and Fe₂O₃ with a U, came out at 0.7 to 1.4 times their measured conductivities, but Cr₂O₃ at 3.4 times.", "The conductivity would be 8% higher without four-phonon scattering, and unchanged in the relaxation-time approximation.", "Our own correction for the longest sound waves, which phono3py's mesh samples poorly, gives 19% of the conductivity.", "The grains' walls are taken to scatter every phonon. The conductivity in grains includes 0.75 W/(m K) of tunnelling, which was calculated again with the walls' scattering added to the modes' widths. The values by axis within one grain include tunnelling.", "By the fitted force constants, the lowest optical mode at Γ is 161 cm⁻¹, moving the atoms mostly perpendicular to c, with 40% of its kinetic energy on Mn, 34% on Co, 14% on O and 12% on Mg; and the lowest mode of the waves that double the cell, at Z, is 100 cm⁻¹, moving the atoms mostly perpendicular to c, with 39% of its kinetic energy on Co, 33% on Mg (22% on Mg3 and 11% on Mg1) and 28% on O (14% on O2). A mode can be low because its atoms are heavy, so these shares needn't show which atom is held most loosely.", "A separate calculation of its harmonic spectrum, by frozen waves, found no imaginary mode at its own wavevectors.", "The remaining notes are on the crystal's structure and ground state.", "The lowest calculated mixture of competing phases rests on the fitted energy of Co, with which that metal's compounds are usually off by 0.1 eV for each of its atoms, and seldom by over 0.3. Alloys and other metal-rich compounds of Co are left out in r²SCAN+U, and one of them might lower the mixture."]}, "run_times": {"this_property": ["Drawing of randomly displaced supercells: 4 s on 4 vCPUs (AMD EPYC).", "r²SCAN+U single point, 38 runs (spin-polarised): from 33 s (128 atoms, 2 k-points) to 8.5 min (160 atoms, 6 k-points) on 16 vCPUs (AMD EPYC), summing to 88 min.", "PBEsol+U single point, 2 runs (32 atoms, 36 k-points, spin-polarised): 39 to 41 s each on 4 vCPUs (AMD EPYC).", "PBEsol+U search for the lowest filling of the orbitals (32 atoms, 8 k-points, spin-polarised, light settings): 3.2 min on 4 vCPUs (AMD EPYC).", "PBEsol+U relaxation, 2 runs (32 atoms, spin-polarised): 19 s (108 k-points, 2 steps) and 34 s (36 k-points, 6 steps) on 16 vCPUs.", "PBEsol+U single point with band energies, 2 runs (32 atoms, 108 k-points, spin-polarised): 24 s (bands at 31 k-points) and 30 s (bands at 96 k-points) on 16 vCPUs (AMD EPYC).", "PBEsol+U DFPT permittivity and Born charges with their ground state (32 atoms, 60 k-points, further k-points of its own for the field's response, spin-polarised): 3.5 min on 16 vCPUs (AMD EPYC).", "phono3py and FourPhonon, phonon Boltzmann transport with three-phonon scattering and randomly sampled four-phonon processes, after a fit of force constants to given forces (16 atoms, 405 three-phonon q-points): 3.4 min on 16 vCPUs (AMD EPYC).", "Together these used 26 vCPU-hours."]}}